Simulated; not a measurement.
{"formula": "Rb2HgCdBr6", "space_group": "C2/m", "property": "orbital make-up of the electronic states", "method": {"name": "r²SCAN+rVV10, with Löwdin's projections of the states", "program": "our DFT code", "known_error": "In our tests on 61 crystals, our DFT code and VASP agreed within 0.05 eV on a centre and 1 point on a share nine times in ten, but another choice of orbitals often changes a share by 10 to 60% of itself, and typically moves a centre by 0.1 eV, or by 0.3 for an early metal's d and 0.7 for a metal's p."}, "notes": ["Our DFT code projects the states on free atoms' orbitals, made orthogonal by Löwdin's method, and our own script averages over energy, so counts and shares are approximate.", "A shell's centre is the mean energy of the middle 80% of its filled states, over all its element's atoms, and its marks are the means around their 10% and 90% points. Its count includes its share of the bonds, so a formally empty shell has one too.", "In our tests against measurement (in arXiv:1505.05245 and arXiv:2007.11150), r²SCAN put the d states of Zn and Cd 1.6 to 3.2 eV too high.", "Energies are from the valence-band top, and states are counted down to −17 eV. A shell may have gaps between its marks, so its centre is a mean and needn't be a level. Weight in a distant band can pull a mark far out, and the centre too.", "The shares of the highest filled and the lowest empty state are means over any states that are degenerate with them. Those within 0.3 eV can differ, since a flatter band nearby can outweigh that state.", "These states are calculated without spin–orbit coupling, which would split Br 4p, Hg 5d and Rb 4p.", "The remaining notes are on the crystal's structure and ground state.", "The gap of a halide in r²SCAN+rVV10 is typically 25 to 35% too narrow, by our tests."], "caution": "Some of these results are doubtful; see the notes after them.", "structure": {"cell": {"a": 10.504, "b": 11.453, "c": 7.41, "beta": 133.19}, "sites": [["Rb", "4g", 0, 0.2511, 0], ["Hg", "2c", 0, 0, 0.5], ["Cd", "2d", 0, 0.5, 0.5], ["Br", "4h", 0, 0.2591, 0.5], ["Br", "4i", 0.1752, 0, 0.3658], ["Br", "4i", 0.3179, 0, 0.0118]], "relaxed_in": "r²SCAN+rVV10", "starting_structure": "a calculated one from the Alexandria database"}, "values": {"filled_shells": {"Rb 4p": {"electrons_per_atom": 6.0, "centre_eV": -9.47, "lower_mark_eV": -9.5, "upper_mark_eV": -9.4}, "Hg 5d": {"electrons_per_atom": 10.0, "centre_eV": -5.84, "lower_mark_eV": -6.3, "upper_mark_eV": -4.7}, "Cd 4d": {"electrons_per_atom": 10.0, "centre_eV": -7.48, "lower_mark_eV": -7.6, "upper_mark_eV": -7.3}, "Br 4p": {"electrons_per_atom": 5.6, "centre_eV": -1.48, "lower_mark_eV": -3.6, "upper_mark_eV": -0.6}}, "shares_within_0.3_eV_of_the_valence_band_top_percent": {"Br 4p": 89, "Hg 5d": 7, "Cd 4d": 3, "the rest": 1}, "shares_within_0.3_eV_of_the_conduction_band_bottom_percent": {"Br 4p": 33, "Hg 5d": 2, "the rest": 65}, "shares_of_the_highest_filled_state_percent": {"Br 4p": 88, "Hg 5d": 9, "Cd 4d": 2, "the rest": 1}, "shares_of_the_lowest_empty_state_percent": {"Br 4p": 33, "Hg 5d": 2, "the rest": 65}}, "ground_state": {"method": "r²SCAN+rVV10", "program": "our DFT code", "energy_above_hull_meV_per_atom": 36, "magnetic_order": "none"}, "notes_on_the_results": {"notes": ["The highest energy at which Rb 4p holds most of the states is −9.40 eV, and the next band begins 1.70 eV above that.", "The rest of the states lies in shells that aren't named, such as most elements' outer s, or in no orbital, as between the atoms. At the conduction-band bottom it is so large that the named shells are a poor description. Most metals' empty p shells aren't projected on, so their neighbours' counts and shares take in part of that weight.", "The remaining notes are on the crystal's structure and ground state.", "The crystal's relaxation began in space group P-1 with 10 atoms in the primitive cell, and ended within 0.03 Å of the higher symmetry of space group C2/m."]}, "run_times": {"this_property": ["Our DFT code, r²SCAN+rVV10 single point with density of states (10 atoms, 80 k-points, 810-point k-mesh for the density of states): 1.7 min on 16 vCPUs (Intel Xeon)."]}}